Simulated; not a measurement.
{"formula": "Ba3AlF9", "space_group": "Pnma", "property": "point defect", "of": {"defect": "Ti on Al's site"}, "method": {"name": "DD-RSH-CAM supercell at one k-point, with the atoms held where r²SCAN left them after a search in PBEsol, and corrected for its size", "program": "Our DFT code for the hybrid's energies, with VASP 6.6.1 for the search and the defect's orbitals, our DFT code for the band gap and the permittivities, and pydefect 0.10.1 for the correction", "known_error": "Only four levels of V to Ni in semiconductors were checked, which were 0.5 eV from measured ones on average and up to 1.2. Those checks against measurement, and any on this hybrid's levels in the notes, took its energies from VASP, and weren't repeated with our DFT code's, which are used here."}, "notes": ["Charges from +1 to −3 were calculated, in a supercell of 104 atoms whose images lie 11.1 Å apart. There, at one mean-value k-point, away from Γ, VASP relaxed 23 defect structures with PBEsol, and then, with r²SCAN, the best at each charge that the defect held. A relaxation stops, often at its first step in the second functional, once it is predicted to gain under 4 meV more in the first or 8 meV in the second, and that gain is counted. One that runs out of steps may have up to 50 meV left. The size correction (after Kumagai and Oba) uses a static permittivity of 8 to 55 by axis.", "Where Ti has a partly filled d or f shell, its levels are less sure, since its structures and spins come from semilocal functionals, and a hybrid too can misplace such a shell.", "Each charge's spin was chosen at a k-point that splits degenerate levels, and in PBEsol unless another came close there, so a higher one may be the true one. Only the nearest neighbours are listed, so longer bonds may be left out.", "The remaining notes are on the crystal's structure and ground state.", "The gap of a halide in r²SCAN is typically 25 to 35% too narrow, by our tests."], "caution": "Some of these results are doubtful; see the notes after them.", "values": {"host_band_gap_eV": 12.75, "stable_charges": [1, 0, -1, -2, -3], "transition_levels": [{"charges": "+1/0", "above_valence_band_eV": 6.53, "below_conduction_band_eV": 6.22}, {"charges": "0/-1", "above_valence_band_eV": 9.62, "below_conduction_band_eV": 3.13}, {"charges": "-1/-2", "above_valence_band_eV": 11.27, "below_conduction_band_eV": 1.47}, {"charges": "-2/-3", "above_valence_band_eV": 11.36, "below_conduction_band_eV": 1.39}]}, "structure": {"cell": {"a": 10.072, "b": 5.543, "c": 14.835}, "sites": [["Ba", "4c", 0.053, 0.25, 0.1015], ["Ba", "4c", 0.1699, 0.25, 0.5429], ["Ba", "4c", 0.2653, 0.25, 0.8202], ["Al", "4c", 0.4788, 0.25, 0.1682], ["F", "4c", 0.1381, 0.25, 0.275], ["F", "4c", 0.3281, 0.25, 0.1011], ["F", "4c", 0.3601, 0.25, 0.6523], ["F", "8d", 0.0458, 0.0179, 0.4071], ["F", "8d", 0.0812, 0.5192, 0.7413], ["F", "8d", 0.1491, 0.0032, 0.9567]], "relaxed_in": "r²SCAN", "starting_structure": "a measured one from the Crystallography Open Database"}, "ground_state": {"method": "r²SCAN", "program": "our DFT code", "energy_above_hull_meV_per_atom": 8, "magnetic_order": "none"}, "notes_on_the_results": {"notes": ["VASP then ran DD-RSH-CAM on five of the defect's structures and on the perfect cell, with the atoms held. Those are the states that were stable in r²SCAN or might become so, with any other spin that lay lowest in PBEsol but that neither of the two could hold, and the hybrid hasn't tested any other charge. The valence-band top is the perfect cell's highest level, moved by r²SCAN's step from its k-point to the true top, and the gap of 12.7 eV is DD-RSH-CAM's by our DFT code. DD-RSH-CAM's share of exact exchange falls from 100% at short range to 44% at long range, which is the inverse of the crystal's electronic permittivity, and is half way between at 0.3 Å. Our DFT code then ran each of VASP's DD-RSH-CAM supercells again, with its own PAW files, starting from VASP's spins, and sought no other spin. The hybrid's energies and forces, the potentials for its size corrections and the perfect cell's levels are all our DFT code's. VASP's runs give only the shapes and heights of the defect's orbitals, which decide whether a state counts, and the atoms' shares of the spin.", "As the Fermi level rises through the gap, the defect's charge goes from +1 to 0, then −1, then −2, then −3. (+1/0) lies 6.53 eV above the valence-band top and 6.22 eV below the conduction-band bottom. (0/−1) lies 9.62 eV above the valence-band top and 3.13 eV below the conduction-band bottom. (−1/−2) lies 11.27 eV above the valence-band top and 1.47 eV below the conduction-band bottom. (−2/−3) lies 11.36 eV above the valence-band top and 1.39 eV below the conduction-band bottom.", "Counting from the valence-band top, the study from r²SCAN's energies, in HSE06's gap of 8.9 eV, has (+1/0) at 4.84 eV; (0/−1) at 6.86 eV; (−1/−2) at 7.99 eV; (−2/−3) at 8.46 eV. That puts (+1/0) 4.11 eV, (0/−1) 2.08 eV, (−1/−2) 0.96 eV and (−2/−3) 0.49 eV below HSE06's conduction-band bottom. That study's figures are by VASP.", "At a charge of +1, it has 6 F at 1.85 to 1.90 Å, where Al had 6 F at 1.78 to 1.83 Å. At a charge of 0, with one unpaired electron and 98% of the atoms' spin on one Ti, it has 6 F at 1.93 to 2.00 Å, where Al had 6 F at 1.78 to 1.83 Å. At a charge of −1, with two unpaired electrons and 97% of the atoms' spin on one Ti, it has 6 F at 2.05 to 2.12 Å, where Al had 6 F at 1.78 to 1.83 Å. At a charge of −2, with three unpaired electrons and 88% of the atoms' spin on one Ti, it has 6 F at 2.12 to 2.23 Å, where Al had 6 F at 1.78 to 1.83 Å, and lies 0.4 Å off the site, and 2 F atoms have moved 0.7 to 0.9 Å off their sites. At a charge of −3, with two unpaired electrons and 85% of the atoms' spin on one Ti, it has 6 F at 2.13 to 2.33 Å, where Al had 6 F at 1.78 to 1.83 Å, and lies 0.4 Å off the site, and one F atom has moved 1.1 Å off its site.", "At a charge of −3, DD-RSH-CAM leaves a force of 0.7 eV/Å, net of any in the perfect cell, on an atom, so that state might gain up to some tenths of an eV by relaxing.", "The charge −2 is stable by only 0.04 eV, which is within this method's error, so it may not be stable at all. In the study in r²SCAN, the last electron at a charge of −2 and −3 is bound hardly more deeply, if at all, than one that traps itself in the perfect crystal, which gains 0.82 eV with its self-interaction avoided. So it may belong or pass to the host, and those charges may not be stable. In our tests on seven alkali halides, DD-RSH-CAM's gap was within 0.45 eV of the measured one in five, and 0.8 and 1.3 eV too wide in the two fluorides. So this gap may be too wide, and levels may lie nearer one edge or both than is given."]}, "run_times": {"this_property": ["Our DFT code, r²SCAN DFPT permittivity and Born charges with their ground state (52 atoms, 12 k-points, further k-points of its own for the field's response): 57 s on 16 vCPUs (AMD EPYC).", "Our DFT code, RPA@r²SCAN dielectric matrix at one q-point with its ground state (52 atoms, 2 k-points, 3,455 empty bands, 100 eV screening cutoff): 3.3 min on 16 vCPUs (AMD EPYC).", "Our DFT code, DD-RSH-CAM single point (52 atoms, 8 k-points): 2.6 min on 32 vCPUs (Intel Xeon).", "Our DFT code, r²SCAN single point (52 atoms, 12 k-points): 26 s on 4 vCPUs (AMD EPYC).", "Our DFT code, HSE06 single point (52 atoms, 8 k-points): 2.5 min on 32 vCPUs (AMD EPYC).", "Our DFT code, r²SCAN single point with band energies (52 atoms, 30 k-points, bands at 4 k-points): 21 s on 16 vCPUs (AMD EPYC).", "Our DFT code, r²SCAN DFPT Γ-point phonons, permittivity and Born charges with their ground state (52 atoms, 12 k-points, further k-points of its own for the field's response): 3.6 min on 16 vCPUs (AMD EPYC).", "pydefect, finite-size charge corrections, 32 runs: 2 to 4 s each on 4 vCPUs, summing to 98 s.", "Our DFT code, DD-RSH-CAM single point of a supercell, 3 runs (104 atoms, 1 k-point): from 7.0 min to 45 min (spin-polarised) on 4 vCPUs (Intel Xeon), summing to 59 min.", "Our DFT code, DD-RSH-CAM single point of a supercell, 3 runs (104 atoms, 1 k-point, spin-polarised): 16 to 26 min each on 16 vCPUs (Intel Xeon), summing to 64 min.", "Its runs, timed or not, include those on the perfect crystal, and the semilocal search for the defect's structures."]}}